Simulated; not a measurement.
{"subject": "Si with Ge on 1.85% of the Si sites (9.2×10²⁰ cm⁻³)", "series": ["Dopants on 1.85% of the Si sites of Si (9.2×10²⁰ cm⁻³)", "Ge in Si"], "host": {"name": "Si", "space_group": "Fd-3m", "conventional_vectors_ang": {"a": [5.444, 0.0, 0.0], "b": [0.0, 5.444, 0.0], "c": [0.0, 0.0, 5.444]}, "about": "Its lattice was relaxed beforehand in our DFT code, with r²SCAN.", "conduction_edge_at": "0.83 of the way from Γ to X", "valence_edge_at": "Γ"}, "cell": {"about": "One neutral dopant in a periodic cell with the undoped lattice, so the dopants form an ordered array, all of them substitutional, with no pairs, clusters or compensating defects. It doesn't show whether so much can be dissolved, or how much of it would be active in a real sample. In particular, one neutral dopant can't form a negative DX centre by taking another's electron.", "formula": "Si53Ge", "nearest_dopants_apart_ang": 11.5, "vectors_ang": [[0.0, 8.167, 8.167], [8.167, 0.0, 8.167], [8.167, 8.167, 0.0]]}, "structure": {"method": "r²SCAN in VASP 6.6.1 (our patched build), on a k-mesh of 3×3×3, through Γ, with our own optimiser. PBEsol first relaxed 6 starts with no symmetry in a cell of 64 atoms: the dopant on its site, with its neighbours moved out or in, with a bond broken in either of two ways, and shaken. r²SCAN then relaxed the lowest few there, each with the symmetry that it nearly had, and the best once more with no symmetry and a bond stretched. The lowest, and up to three others that might be lower at this concentration, were then relaxed in this cell. A form with less symmetry is taken only if it's lower by about 0.03 eV. In r²SCAN, a dopant whose valence differs from the replaced atom's began with a moment, and unless one is given lost it, or was lower without it. A hybrid's own relaxation, which wasn't run, might trap a carrier that this leaves free.", "site": "Si site, beside 4 Si", "point_group": "-43m", "keeps_the_site's_symmetry": true, "dopant's_move_ang": 0.0, "bonds_ang": ["Si 2.389", "Si 2.389", "Si 2.389", "Si 2.389"], "the_replaced_atom's_bonds_ang": ["Si 2.357", "Si 2.357", "Si 2.357", "Si 2.357"], "atoms_near_the_dopant_ang": ["Ge 0.000 0.000 0.000", "Si -1.379 1.379 1.379", "Si 1.379 -1.379 1.379", "Si -1.379 -1.379 -1.379", "Si 1.379 1.379 -1.379", "Si 2.726 2.726 0.000", "Si -2.726 -2.726 0.000", "Si 2.726 0.000 2.726", "Si 0.000 -2.726 2.726", "Si -2.726 0.000 -2.726", "Si 0.000 2.726 -2.726", "Si 0.000 2.726 2.726", "Si -2.726 0.000 2.726", "Si -2.726 2.726 0.000", "Si 0.000 -2.726 -2.726", "Si 2.726 0.000 -2.726", "Si 2.726 -2.726 0.000"]}, "lattice_strain": {"method": "r²SCAN in VASP 6.6.1 (our patched build): the doped cell's stress, less the undoped cell's and corrected for the plane waves' cutoff and the forces left on its atoms, over the host's stiffness. This is the strain that would free the cell, to first order, averaged over the dopant's orientations. It includes the free carriers' own effect. The bands below are at the undoped lattice, and the gap's further change is the undoped host's under this strain, in r²SCAN.", "known_error": "Against measured lattices, for 17 dopants in Si, Ge, diamond, GaAs, GaSb and two oxides, the median error in the strain over the dopants' density was 0.25 Å³, or 9%, with every sign right, which passed our check. In those oxides, Nb's in SrTiO₃ was 1% too large, and Sn's in In₂O₃ 37% too small. It has no layered host.", "mean_linear_strain_percent": 0.07, "linear_strain_over_the_dopants'_density_ang3": 0.76, "gap's_further_change_eV": 0.004}, "bands": {"method": "Each method is a self-consistent run in VASP 6.6.1 (our patched build) on the structure above, with a Gaussian smearing of 0.08 eV and no spin–orbit coupling. Our own script unfolds its orbitals by projecting them on the host's Bloch states. A doped cell's band edge is where most of the weight of the host's edge state has gone, so the dopant's own states may lie in the gap beyond it. Where the dopant splits degenerate states, an edge or valley is the mean of those that fold onto one k-point of the cell. Changes are from the same cell with no dopant, and an edge's own shift is against the mean potential at the cores of the host's atoms beyond the dopant's neighbours. A share on an atom is that of the weight within all the atoms' spheres. Carriers count as free where over half of their orbital (or 35%, if that gives a whole number of them) lies on the host's few states nearest the edge, or nearly all on its nearest dozen, and the edge itself holds some. Two filled orbitals that share one such state evenly count as one. The plane waves reach 430 eV, with the PAW files Ge_d_GW and Si_GW. The array folds host states near the conduction edge onto each other, and the dopant's self-consistent potential mixes them. The scattering potential is the root-mean-square matrix element between those that first become nearly level, about 0.14 eV from the edge and 1.09 Å⁻¹ apart, times the cell's volume. Where a second band is nearly level at the same wavevector, the mean includes the element with it too, which may be zero by symmetry. In the Born approximation the rate of scattering between them goes as its square. It isn't a mobility, and says nothing of scattering between other states. It's left out where the dopant mixes them strongly with further levels.", "known_error": "For 11 isovalent dopants in tetrahedral hosts and In₂O₃, HSE06's change of gap, with the lattice free, always had the measured sign, and a median error of 0.02 eV, or 18% (15 to 34% in the meta-GGAs). It missed our check on the differences between one host's dopants. In our tests on F in ZnO and Al in Si, a cutoff of 620 eV with finer grids moved the meta-GGAs' change of gap, Fermi level and mass by at most 1%. For Al in 54 atoms of Si, a finer k-mesh moved HSE06's by 3%, 1% and under 1%. The array's shape matters. For 147 dopants in two shapes of cell, scaled to one concentration, r²SCAN's change of gap differed by a median of 0.012 eV (28% of it), and for one in ten by over 0.04 eV, or more than its own size.", "HSE06, a screened hybrid": {"k_mesh": "2×2×2, through Γ", "spin": "It was run without spin.", "outcome": "It gives no free carriers.", "undoped_gap_eV": 1.149, "gap_change_eV": -0.008, "conduction_edge": {"shift_eV": 0.005, "weight_kept_percent": 100, "on_the_dopant_percent": 2.1}, "valence_edge": {"shift_eV": 0.013, "weight_kept_percent": 100, "on_the_dopant_percent": 3.2}, "gap_between_the_cell's_filled_and_empty_bands_at_the_k_points_run_eV": 1.141, "conduction_band_at_the_level_that_one_electron_for_each_dopant_would_reach": {"slope_over_the_undoped_band's": 1.0, "at_each_pair_of_k_points": [1.0, 1.0, 1.0, 1.0], "with_only_the_seven_nearest_put_down_to_the_array": 1.0, "with_the_array's_own_slowing": 1.0, "weight_kept_percent": 100, "on_the_dopant_percent": 2.1, "mostly_in_its_shell": "s", "on_the_replaced_atom_when_undoped_percent": 1.9}, "scattering_potential_for_electrons_eV_ang3": 9.0}, "r²SCAN, a meta-GGA": {"k_mesh": "6×6×6, through Γ", "spin": "It was run without spin.", "outcome": "It gives no free carriers.", "undoped_gap_eV": 0.779, "gap_change_eV": -0.006, "conduction_edge": {"shift_eV": 0.005, "weight_kept_percent": 100, "on_the_dopant_percent": 2.0}, "valence_edge": {"shift_eV": 0.012, "weight_kept_percent": 100, "on_the_dopant_percent": 3.2}, "gap_between_the_cell's_filled_and_empty_bands_at_the_k_points_run_eV": 0.773, "conduction_band_at_the_level_that_one_electron_for_each_dopant_would_reach": {"slope_over_the_undoped_band's": 1.0, "at_each_pair_of_k_points": [1.0, 1.0, 1.0, 1.0], "with_only_the_seven_nearest_put_down_to_the_array": 1.0, "with_the_array's_own_slowing": 1.0, "weight_kept_percent": 100, "on_the_dopant_percent": 2.0, "mostly_in_its_shell": "s", "on_the_replaced_atom_when_undoped_percent": 1.9}, "scattering_potential_for_electrons_eV_ang3": 10.0}, "TASK, a meta-GGA made for band gaps": {"k_mesh": "6×6×6, through Γ", "spin": "It was run without spin.", "outcome": "It gives no free carriers.", "undoped_gap_eV": 1.024, "gap_change_eV": -0.006, "conduction_edge": {"shift_eV": 0.006, "weight_kept_percent": 99, "on_the_dopant_percent": 2.1}, "valence_edge": {"shift_eV": 0.012, "weight_kept_percent": 100, "on_the_dopant_percent": 3.2}, "gap_between_the_cell's_filled_and_empty_bands_at_the_k_points_run_eV": 1.018, "conduction_band_at_the_level_that_one_electron_for_each_dopant_would_reach": {"slope_over_the_undoped_band's": 1.0, "at_each_pair_of_k_points": [1.0, 1.0, 1.0, 1.0], "with_only_the_seven_nearest_put_down_to_the_array": 1.0, "with_the_array's_own_slowing": 1.0, "weight_kept_percent": 99, "on_the_dopant_percent": 2.1, "mostly_in_its_shell": "s", "on_the_replaced_atom_when_undoped_percent": 1.9}, "scattering_potential_for_electrons_eV_ang3": 12.0}, "LAK, a meta-GGA made for gaps and bonding": {"k_mesh": "6×6×6, through Γ", "spin": "It was run without spin.", "outcome": "It gives no free carriers.", "undoped_gap_eV": 1.136, "gap_change_eV": -0.008, "conduction_edge": {"shift_eV": 0.005, "weight_kept_percent": 100, "on_the_dopant_percent": 2.0}, "valence_edge": {"shift_eV": 0.014, "weight_kept_percent": 100, "on_the_dopant_percent": 3.2}, "gap_between_the_cell's_filled_and_empty_bands_at_the_k_points_run_eV": 1.127, "conduction_band_at_the_level_that_one_electron_for_each_dopant_would_reach": {"slope_over_the_undoped_band's": 1.0, "at_each_pair_of_k_points": [1.0, 1.0, 1.0, 1.0], "with_only_the_seven_nearest_put_down_to_the_array": 1.0, "with_the_array's_own_slowing": 1.0, "weight_kept_percent": 100, "on_the_dopant_percent": 2.0, "mostly_in_its_shell": "s", "on_the_replaced_atom_when_undoped_percent": 1.9}, "scattering_potential_for_electrons_eV_ang3": 9.0}, "agreement": "The methods agree on the number of free carriers. At the undoped lattice the gap changes by no more than 0.01 eV in HSE06, r²SCAN, TASK and LAK."}, "run_times": ["PBEsol relaxation of a doped cell in VASP, 6 runs (64 atoms): 156 to 298 s each on 8 vCPUs (AMD EPYC).", "r²SCAN relaxation of a doped cell in VASP, 2 runs (54 to 64 atoms): 377 to 438 s each on 16 vCPUs (AMD EPYC, Intel Xeon).", "r²SCAN relaxation of a doped cell in VASP (64 atoms): 1,109 s on 32 vCPUs (Intel Xeon).", "r²SCAN stress of the doped cell in VASP (54 atoms): 1,222 s on 16 vCPUs (AMD EPYC).", "r²SCAN stress of the undoped cell in VASP (54 atoms): 1,090 s on 16 vCPUs (AMD EPYC).", "r²SCAN bands of the doped cell in VASP (54 atoms): 417 s on 32 vCPUs (Intel Xeon).", "r²SCAN bands of the undoped cell in VASP (54 atoms): 517 s on 32 vCPUs (AMD EPYC).", "TASK bands of the doped cell in VASP (54 atoms): 492 s on 32 vCPUs (Intel Xeon).", "TASK bands of the undoped cell in VASP (54 atoms): 485 s on 32 vCPUs (AMD EPYC).", "LAK bands of the doped cell in VASP (54 atoms): 449 s on 32 vCPUs (AMD EPYC).", "LAK bands of the undoped cell in VASP (54 atoms): 703 s on 32 vCPUs (AMD EPYC).", "HSE06 bands of the doped cell in VASP (54 atoms): 1,950 s on 32 vCPUs (AMD EPYC).", "HSE06 bands of the undoped cell in VASP (54 atoms): 2,017 s on 32 vCPUs (AMD EPYC)."]}